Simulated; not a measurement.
{"formula": "NaReBr6", "space_group": "C2/m", "property": "plasma frequency and Fermi velocity", "method": {"name": "r²SCAN+rVV10", "program": "The DFT code and BoltzTraP2 26.3.1", "known_error": "In our tests on 28 metals, its plasma frequencies missed the measured ones by 13% in the median and were mostly too high, most of all in the magnets Fe and FeSn, at 1.7 and 2.6 times the measured."}, "notes": ["BoltzTraP2 interpolated the bands from 744 irreducible k-points. The sums over the Fermi surface are at 300 K, without spin–orbit coupling. The plasma frequency is Drude's, unscreened. All electrons are taken to have one mean free path λ, which isn't calculated. Correlations that make electrons heavier are left out.", "These are the figures of the magnetic order that is given, and can change much with that order.", "The remaining notes are on the crystal's structure and ground state.", "Without a U, r²SCAN+rVV10 can turn an insulating oxide or halide with moments into a metal.", "The magnetic orders were compared without spin–orbit coupling, which is strong on Re, and can change which is lowest.", "r²SCAN+rVV10 can give a metal moments that are too large, or that the real one lacks, and can choose the wrong order."], "structure": {"cell": {"a": 6.987, "b": 10.905, "c": 6.444, "beta": 108.23}, "sites": [["Na", "2a", 0, 0, 0], ["Re", "2d", 0, 0.5, 0.5], ["Br", "4i", 0.2737, 0, 0.7246], ["Br", "8j", 0.2057, 0.3356, 0.7351]], "relaxed_in": "r²SCAN+rVV10", "starting_structure": "a calculated one from the Open Quantum Materials Database"}, "values": {"plasma_frequency_eV": 0.93, "rms_fermi_velocity_1e5_m_per_s": 1.48, "resistivity_times_mean_free_path_1e-16_ohm_m2": 88.9, "lowest_plasma_frequency_eV": 0.69, "highest_plasma_frequency_eV": 1.27, "resistivity_times_mean_free_path_along_best_axis_1e-16_ohm_m2": 52.4, "resistivity_times_mean_free_path_along_worst_axis_1e-16_ohm_m2": 137, "spin_polarisation_of_current_percent": 100}, "ground_state": {"method": "r²SCAN+rVV10", "program": "dft", "energy_above_hull_meV_per_atom": 45, "magnetic_order": "ferromagnetic"}, "notes_on_the_results": {"notes": ["The plasma frequency is 1.27 eV at 14° from c, 0.72 along b and 0.69 at 14° from the normal to the bc plane, with a root mean square of 0.93.", "The resistivity times λ is 52.4 × 10⁻¹⁶ Ω m² at 15° from c, 136 at 15° from the normal to the bc plane and 137 along b, with a harmonic mean of 88.9.", "The mean plasma frequency is 0.93 eV for the majority spin and 0.00 eV for the minority spin, which add in squares. In these sums the two spins have 0.44 and 0.00 states per eV and atom. With one relaxation time, the current's spin polarisation is 100%, in favour of the majority spin."]}, "run_times": {"this_property": ["r²SCAN+rVV10 single point with band energies, 5 runs (8 atoms, 8×8×8 k-mesh, spin-polarised): from 19 s (bands at 100 k-points) to 49 s (bands at 320 k-points) on 16 vCPUs (Intel Xeon), summing to 2.8 min.", "BoltzTraP2, band interpolation and Boltzmann transport, 3 runs (8 atoms, 3 bands): from 2 s (100 irreducible k-points) to 4 s (744 irreducible k-points) on 4 vCPUs (Intel Xeon), summing to 8 s.", "Together these used 45 vCPU-minutes."]}}